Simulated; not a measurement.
{"material": "amorphous Ga₂₆S₇₄", "family": "selector and phase-change alloys", "design": {"base": "S", "second": "Ga", "second_percent": 26, "third": null, "third_percent": 0, "fourth": null, "fourth_percent": 0}, "nominal_atomic_percent": {"Ga": 26.0, "S": 74.0}, "method": "One cell of this glass, which learned potentials quenched from the melt and DFT then relaxed. One cell's values scatter about the glass's. The melts were cooled under a load, which was chosen to bring six trial glasses near their measured densities. So fast a quench leaves more disorder than a real glass has, and the composition may really crystallise or unmix. VASP then calculated the cells in r²SCAN+rVV10 at one k-point, without spin. A cell counts as relaxed if no force is over 0.15 eV/Å. A learned potential proposes how the ions follow a strain or a field, and directions in which it slides are pinned. That can leave one cell's modulus a fifth too high. The moduli are Voigt's averages, an upper bound. Neighbours are counted within 0.4 Å of the sum of their covalent radii but not across four-membered rings, and their means are over the atoms. The mean bond length averages each kind of bond's median. The formation energy is from the elements' crystals and molecules, whose runs had their own cutoff and k-meshes, with no correction. The electrons' responses are plain r²SCAN's. The spectrum is of independent electrons on a finer mesh, with the empty bands raised by HSE06's shift. Tauc's line is fitted where α is 100,000 to 400,000 per cm. The index is at 1550 nm, from that spectrum alone. The index leaves out the defects' absorption, below the Tauc gap or under 0.25 eV in r²SCAN. A nearly gapless cell's index can be a fifth from the others'.", "check_against_measurements": {"summary": "Against measurements on chalcogenide films and glasses, this method's mean error, and its root-mean-square error in a change, were: density 3% low and 4% (32 cases, and 1 with no value); Young's modulus 14% low and 20% (32 cases); index 7% high and 11% (18 cases); dielectric constant κ 4% high and 24% (8 cases, and 2 with no value); Tauc gap 22% low and 29% (27 cases). Over amorphous materials of all sorts, they were 1% high and 2% for 50 bond lengths, and 1% high and 13% for 53 coordination numbers. Between like materials the Tauc gap did no better than predicting no change. There were too few cases to judge dielectric constant κ. No formation energy or thermal conductivity was compared.", "properties": {"density": {"bar": "met", "least_change_taken_as_resolved": "10%"}, "Young's modulus": {"bar": "missed, with an error in a change of 20%, against a bar of 13% and 44% for predicting no change", "least_change_taken_as_resolved": "22%"}, "refractive index": {"bar": "missed, with an error in a change of 11%, against a bar of 3.5% and 22% for predicting no change", "least_change_taken_as_resolved": "13%"}, "mean bond length": {"bar": "missed, with an error in a change of 2.7% among films, against a bar of 2% and 22% for predicting no change", "least_change_taken_as_resolved": "4%"}, "mean coordination number": {"bar": "missed, with an error in a change of 13% (15% among films), against a bar of 10% and 69% for predicting no change", "least_change_taken_as_resolved": "17%"}}, "failed": {"Tauc gap, between like materials": "an error in a change of 29%, against a bar of 9% and 24% for predicting no change"}}, "atoms_in_the_cell": {"Ga": 26, "S": 74}, "density_g_per_cm3": 2.803, "mean_coordination": 2.7, "mean_bond_length_angstrom": 2.241, "formation_energy_ev_per_atom": -0.34, "failures": ["It gave no elastic constants. The learned potential, which proposes the ions' moves, kept sliding into other minima."], "structure_from_the_learned_potential": {"cubic_cell_side_angstrom": 13.573, "positions_angstrom": {"Ga": [[13.211, 10.716, 8.349], [12.147, 7.089, 3.951], [9.124, 5.097, 9.726], [10.531, 12.348, 6.585], [4.291, 6.82, 13.218], [7.108, 3.254, 11.986], [3.248, 1.598, 6.505], [4.604, 5.67, 9.816], [7.826, 6.494, 4.292], [11.668, 10.388, 4.035], [9.984, 10.883, 9.622], [12.463, 3.071, 10.857], [1.741, 6.531, 3.218], [12.123, 13.249, 11.044], [10.387, 4.006, 4.531], [7.513, 8.152, 8.566], [0.096, 0.671, 8.191], [12.34, 8.244, 13.125], [5.312, 7.924, 4.937], [11.045, 11.277, 0.023], [5.112, 9.257, 11.067], [4.196, 5.137, 6.052], [3.534, 0.967, 2.297], [6.415, 0.801, 13.162], [9.721, 5.862, 12.66], [1.194, 4.222, 8.449]], "S": [[3.042, 5.574, 8.024], [12.705, 2.001, 2.99], [8.44, 1.531, 12.469], [6.333, 6.166, 6.14], [6.575, 0.373, 6.179], [9.432, 5.463, 1.328], [9.279, 12.594, 8.404], [12.878, 12.479, 6.854], [5.376, 7.749, 9.311], [2.768, 13.221, 0.607], [1.601, 8.473, 2.039], [3.463, 5.484, 11.687], [11.391, 7.554, 1.757], [10.095, 9.095, 2.422], [4.531, 5.722, 1.681], [3.346, 0.263, 12.333], [7.353, 12.379, 5.025], [8.691, 3.035, 8.833], [11.11, 4.964, 10.967], [7.209, 9.56, 6.779], [6.774, 8.106, 3.223], [0.434, 6.716, 12.989], [7.7, 5.438, 11.574], [13.545, 5.379, 3.919], [9.233, 6.791, 8.315], [11.626, 3.078, 6.182], [5.228, 2.759, 13.065], [13.231, 0.585, 12.771], [6.619, 10.865, 10.46], [10.074, 6.271, 4.904], [11.109, 12.847, 1.7], [13.028, 10.316, 13.329], [10.039, 10.46, 5.506], [1.937, 0.264, 3.781], [2.98, 10.078, 10.909], [1.983, 8.796, 9.663], [8.7, 13.345, 3.881], [11.81, 1.303, 9.431], [13.225, 5.672, 7.598], [1.96, 7.947, 0.092], [8.25, 3.15, 4.71], [8.204, 9.529, 10.384], [5.189, 9.618, 6.406], [4.387, 0.841, 8.371], [4.31, 3.096, 5.195], [7.9, 4.017, 1.451], [5.681, 1.191, 2.808], [2.997, 13.197, 5.394], [1.116, 2.347, 6.983], [5.1, 12.959, 11.802], [11.17, 3.253, 2.504], [2.626, 4.988, 1.638], [9.253, 10.02, 0.868], [2.276, 3.044, 2.825], [5.424, 3.814, 8.77], [1.598, 13.209, 9.531], [6.865, 2.637, 9.646], [10.367, 7.933, 12.15], [5.455, 12.898, 7.576], [11.991, 2.221, 12.906], [13.168, 8.888, 4.729], [12.603, 12.04, 2.823], [1.039, 3.564, 10.553], [6.277, 13.225, 1.566], [11.624, 4.422, 7.711], [0.623, 2.48, 1.665], [10.136, 0.55, 5.142], [5.632, 8.54, 13.133], [0.266, 11.848, 10.317], [3.204, 6.937, 4.922], [1.621, 9.688, 7.861], [10.212, 12.183, 11.647], [7.222, 4.32, 3.386], [11.555, 9.423, 9.048]]}}, "structure_relaxed_by_dft": {"cubic_cell_side_angstrom": 13.535, "positions_angstrom": {"Ga": [[13.178, 10.622, 8.409], [12.049, 6.969, 4.032], [9.152, 5.158, 9.658], [10.448, 12.316, 6.705], [4.259, 6.677, 13.224], [7.331, 3.191, 11.756], [3.159, 1.528, 6.249], [4.615, 5.606, 9.815], [7.753, 6.453, 4.305], [11.784, 10.249, 4.5], [9.87, 10.845, 9.68], [12.421, 3.043, 10.821], [1.642, 6.53, 3.253], [12.1, 13.21, 10.942], [10.257, 3.898, 4.618], [7.44, 8.212, 8.693], [0.116, 0.654, 8.156], [12.307, 8.182, 12.774], [5.286, 7.98, 4.957], [11.327, 11.328, 13.453], [4.994, 9.209, 11.119], [4.178, 5.131, 5.987], [3.475, 1.15, 2.054], [6.753, 0.659, 13.212], [9.666, 5.847, 12.653], [1.171, 4.184, 8.358]], "S": [[3.067, 5.476, 8.003], [12.605, 1.947, 2.96], [8.669, 1.632, 12.589], [6.279, 6.192, 6.16], [6.225, 0.122, 5.814], [9.313, 5.525, 1.349], [9.161, 12.587, 8.499], [12.811, 12.38, 6.876], [5.282, 7.725, 9.328], [2.712, 1.074, 13.38], [1.509, 8.403, 1.974], [3.544, 5.234, 11.71], [11.484, 7.624, 1.814], [10.203, 9.05, 2.513], [4.494, 5.583, 1.73], [4.121, 1.578, 11.968], [7.244, 12.139, 4.901], [8.746, 3.093, 8.72], [11.091, 4.989, 11.007], [7.124, 9.601, 6.876], [6.772, 8.136, 3.26], [0.356, 6.577, 12.856], [7.653, 5.417, 11.5], [13.429, 5.257, 3.814], [9.152, 6.864, 8.267], [11.455, 2.986, 6.307], [5.441, 2.75, 13.138], [13.148, 0.468, 12.765], [6.46, 10.888, 10.513], [9.989, 6.191, 4.951], [11.336, 12.586, 1.926], [13.174, 10.19, 13.114], [9.952, 10.397, 5.649], [1.925, 0.149, 3.413], [2.899, 10.053, 10.961], [1.855, 8.684, 9.832], [8.691, 13.184, 3.903], [11.76, 1.293, 9.37], [13.16, 5.644, 7.542], [1.889, 7.785, 0.056], [8.081, 3.107, 4.745], [8.073, 9.585, 10.532], [5.119, 9.681, 6.467], [4.338, 0.768, 8.153], [4.299, 3.093, 5.077], [7.921, 3.961, 1.494], [5.637, 1.146, 2.675], [3.012, 13.121, 5.053], [1.071, 2.305, 6.86], [5.312, 13.516, 11.474], [10.983, 3.098, 2.572], [2.541, 4.981, 1.657], [9.528, 10.341, 1.187], [2.179, 3.123, 2.782], [5.42, 3.717, 8.763], [1.622, 13.235, 9.55], [6.948, 2.554, 9.518], [10.144, 8.016, 12.324], [5.428, 12.756, 7.484], [12.01, 2.172, 12.896], [13.195, 8.629, 5.01], [12.718, 11.435, 2.784], [1.031, 3.504, 10.466], [6.198, 13.046, 1.529], [11.57, 4.393, 7.785], [0.51, 2.534, 1.609], [9.952, 0.519, 5.237], [5.602, 8.4, 13.137], [0.324, 11.828, 10.314], [3.162, 6.943, 4.919], [1.539, 9.439, 7.959], [10.188, 12.195, 11.688], [7.127, 4.296, 3.399], [11.47, 9.406, 9.158]]}}, "run_times": ["melt and quench on a learned NEP in LAMMPS, and an anneal on PET-MAD-S 1.6, 6 runs (100 atoms): 1,273 to 1,615 s each on 4 vCPUs (AMD EPYC).", "r²SCAN+rVV10 relaxation in VASP, 6 runs (100 atoms): 755 to 1,902 s each on 16 vCPUs (AMD EPYC, Intel Xeon).", "a step, with no result, 4 runs: 101 to 187 s each on 16 vCPUs (AMD EPYC).", "r²SCAN+rVV10 elastic constants in VASP, 4 runs (100 atoms): 1,704 to 2,010 s each on 16 vCPUs (AMD EPYC, Intel Xeon).", "HSE06 levels in VASP, 4 runs (100 atoms): 231 to 3,163 s each on 16 vCPUs (AMD EPYC).", "r²SCAN optical spectrum in VASP, 4 runs (100 atoms): 769 to 1,336 s each on 16 vCPUs (AMD EPYC).", "r²SCAN+rVV10 elastic constants in VASP, with no result, 2 runs: 221 to 267 s each on 16 vCPUs (Intel Xeon)."]}